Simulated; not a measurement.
{"material": "Ga(010) on TaN(10−11) (ε-TaN structure)", "family": "metal films on conducting carbides and nitrides", "design": {"metal": "Ga(010)", "substrate": "epsilon-TaN(10-11)"}, "interface": "Ga(010) on TaN(10−11) (ε-TaN structure)", "metal_structure": "α-gallium", "model": "A clean film on a clean face, at 0 K. It is strained to a common cell with at least six of its atoms to a layer, and never to a smaller one or a multiple of that, even where the two lattices match, so it usually meets the face at many different sites. The work of adhesion is the work to part them, or twice the metal's surface energy if that is less. The contact angle follows from it by the Young–Dupré equation.", "method": "r²SCAN+rVV10 with PAW at 450 eV, in the DFT code. The learned potential PET-MAD searched for the face's reconstruction and the film's placing, and DFT relaxed the lowest that it found, with the ceramic's lower half held and the film's outer layers rigid. There is no dipole correction. Each material's crystal and surface energy, and an insulator's band edges, were calculated once beforehand, and aren't among this design's timed runs.", "check_against_measurements": {"summary": "The work of adhesion was compared with published wetting, mostly read at second hand (Samsonov 1980, Xiao 1996, Nicholas 1998, Frage 2002, and others). Nearly all is of liquid drops, whose works were divided by 0.78, the median ratio of the liquids' measured tensions to the calculated surface energies. Only six pairs on these crystals were scored, too few for a verdict. Changes between Ag, Cu, Co and Ni on TiN were 0.89 J/m² off, against 1.68 for predicting none. The one change of substrate was 2.7 J/m² off, against a single doubtful angle for Co on ZrN, so the least change is supported only for a change of metal. On TiN and TiC, Ag, Cu, Co and Sn came out 0.5 to 1.2 J/m² too high. Pairs that reacted in the laboratory or were disputed were left out, though some are allowed here, such as Co on TiC. The angle was not scored, and the height is unchecked. Those six are all on the rock salt structure. Two that were found later, Cu on Mo₂C and Ag on Ti₂SnC, were missed by 0.1 and 0.2 J/m². The second was calculated to wet fully, so its value is just twice silver's surface energy. The other structures are unchecked, as are films of Sb, Bi and compounds.", "properties": {"work of adhesion": {"bar": "missed, with an error in a change of 1.30 J/m² where at most 0.45 was allowed, on 4 independent changes where 8 were needed", "least_change_taken_as_resolved": "1.5 J/m²"}}}, "known_limit": "The work to part is the strained film's, while the metal's surface energy is the unstrained one. The contact angle, the cap on the work of adhesion and any interface energy therefore mix the two, and may be biased where the strain changes the film's area by over 5%, as it does in this cell. The size of that bias wasn't calculated.", "caution": "Some of these results are doubtful; see the notes after them.", "work_of_adhesion_J_per_m2": 2.12, "work_to_part_J_per_m2": 2.12, "work_to_part_before_sides_relax_J_per_m2": 2.73, "work_to_part_by_PET_MAD_J_per_m2": 1.71, "given_back_as_sides_relax_J_per_m2": {"film": 0.37, "ceramic": 0.24}, "contact_angle_degrees": 53, "metal_surface_energy_J_per_m2": 1.32, "ceramic_surface_energy_mean_of_both_faces_J_per_m2": 2.94, "first_layer_above_highest_ceramic_atom_angstrom": 1.53, "first_layer_to_nearest_ceramic_atom": {"Ga–N": {"least_angstrom": 1.98, "mean_angstrom": 2.58, "film_atoms": 10, "film_atoms_near_the_least": 4, "near_means_within_angstrom": 0.35}, "Ga–Ta": {"least_angstrom": 2.73, "mean_angstrom": 2.88, "film_atoms": 10, "film_atoms_near_the_least": 9, "near_means_within_angstrom": 0.35}}, "in_the_top_angstrom_of_a_cell_of_the_bare_face": "2 N and 2 Ta", "area_angstrom2": 111.1, "film_principal_strains": [0.0674, 0.0388], "angle_as_laid_between_film_shortest_in_plane_bond_and_face_shortest_repeat_degrees": 7.1, "k_mesh": [3, 3, 1], "crystals": ["TaN is indexed in P-62m, with a = 5.189 Å, c = 2.904 Å, as DFT relaxed it. It started from the Crystallography Open Database's entry 2106407, which PET-MAD relaxed first.", "Ga is indexed in Cmce, with a = 4.461 Å, b = 7.564 Å, c = 4.491 Å, as DFT relaxed it."], "structure_relaxed_by_PET_MAD": {"cell_angstrom": [[4.528, -9.338, 0.0], [9.629, 4.669, 0.0], [0.0, 0.0, 30.534]], "elements": ["N", "N", "N", "N", "Ta", "Ta", "Ta", "Ta", "Ta", "Ta", "Ta", "Ta", "N", "N", "N", "N", "Ta", "Ta", "Ta", "Ta", "N", "N", "N", "N", "N", "N", "N", "N", "Ta", "Ta", "Ta", "Ta", "Ta", "Ta", "Ta", "Ta", "N", "N", "N", "N", "Ta", "Ta", "Ta", "Ta", "N", "N", "N", "N", "N", "N", "N", "N", "Ta", "Ta", "Ta", "Ta", "Ta", "Ta", "Ta", "Ta", "N", "N", "N", "N", "Ta", "Ta", "Ta", "Ta", "N", "N", "N", "N", "N", "N", "N", "N", "Ta", "Ta", "Ta", "Ta", "Ta", "Ta", "Ta", "Ta", "N", "N", "N", "N", "Ta", "Ta", "Ta", "Ta", "N", "N", "N", "N", "Ga", "Ga", "Ga", "Ga", "Ga", "Ga", "Ga", "Ga", "Ga", "Ga", "Ga", "Ga", "Ga", "Ga", "Ga", "Ga", "Ga", "Ga", "Ga", "Ga", "Ga", "Ga", "Ga", "Ga", "Ga", "Ga", "Ga", "Ga", "Ga", "Ga", "Ga", "Ga", "Ga", "Ga", "Ga", "Ga", "Ga", "Ga", "Ga", "Ga", "Ga", "Ga", "Ga", "Ga", "Ga", "Ga", "Ga", "Ga", "Ga", "Ga", "Ga", "Ga", "Ga", "Ga", "Ga", "Ga", "Ga", "Ga", "Ga", "Ga"], "positions_angstrom": [[2.119, -2.95, 5.5], [5.802, 1.719, 5.5], [4.383, -7.619, 5.5], [8.066, -2.95, 5.5], [6.18, -2.812, 6.058], [9.863, 1.857, 6.058], [3.916, 1.857, 6.058], [12.127, -2.812, 6.058], [3.024, -1.421, 6.386], [6.706, 3.248, 6.386], [5.288, -6.09, 6.386], [8.97, -1.421, 6.386], [4.543, -4.224, 6.328], [8.226, 0.445, 6.328], [2.279, 0.445, 6.328], [10.49, -4.224, 6.328], [2.479, -4.6, 6.712], [6.162, 0.069, 6.712], [0.215, 0.069, 6.712], [8.426, -4.6, 6.712], [4.848, -1.648, 7.314], [8.53, 3.021, 7.314], [7.112, -6.317, 7.314], [10.794, -1.648, 7.314], [6.761, -3.621, 7.854], [10.444, 1.048, 7.854], [4.497, 1.048, 7.854], [12.708, -3.621, 7.854], [4.664, -3.505, 8.384], [8.346, 1.164, 8.384], [6.928, -8.174, 8.384], [10.61, -3.505, 8.384], [1.694, -2.048, 8.793], [9.905, -6.717, 8.793], [3.958, -6.717, 8.793], [7.641, -2.048, 8.793], [0.797, -0.227, 8.791], [9.008, -4.896, 8.791], [3.061, -4.896, 8.791], [6.744, -0.227, 8.791], [4.669, -0.623, 9.193], [8.351, 4.046, 9.193], [6.933, -5.292, 9.193], [10.615, -0.623, 9.193], [3.47, -2.334, 9.752], [7.152, 2.336, 9.752], [5.734, -7.003, 9.752], [9.416, -2.334, 9.752], [5.338, -4.303, 10.298], [9.019, 0.367, 10.302], [3.078, 0.375, 10.28], [11.286, -4.299, 10.285], [3.249, -4.193, 10.863], [6.932, 0.48, 10.869], [0.986, 0.484, 10.835], [9.199, -4.19, 10.85], [6.197, -2.746, 11.279], [9.9, 1.916, 11.259], [8.489, -7.424, 11.268], [12.155, -2.747, 11.267], [5.339, -0.909, 11.26], [9.029, 3.74, 11.238], [7.614, -5.607, 11.246], [11.286, -0.921, 11.272], [3.25, -1.298, 11.637], [11.464, -5.98, 11.639], [5.519, -5.983, 11.66], [9.196, -1.309, 11.681], [2.04, -3.0, 12.21], [5.726, 1.682, 12.239], [4.306, -7.674, 12.191], [7.979, -3.02, 12.202], [1.673, -0.272, 12.7], [9.897, -4.949, 12.75], [3.935, -4.965, 12.77], [7.596, -0.294, 12.794], [5.452, -0.209, 13.323], [9.161, 4.461, 13.273], [7.742, -4.889, 13.293], [11.425, -0.207, 13.344], [4.786, -3.348, 13.694], [8.518, 1.272, 13.774], [2.601, 1.266, 13.722], [10.784, -3.368, 13.692], [3.873, -1.552, 13.659], [7.644, 3.072, 13.608], [6.209, -6.315, 13.665], [9.852, -1.616, 13.694], [1.841, -1.896, 14.062], [5.597, 2.773, 14.146], [4.109, -6.654, 14.116], [7.71, -1.997, 14.091], [6.564, -3.697, 14.535], [10.358, 1.126, 14.565], [4.415, 1.109, 14.596], [12.574, -3.663, 14.552], [10.254, -14.399, 15.912], [8.562, -8.682, 16.466], [11.566, -4.503, 16.128], [12.836, -9.933, 16.341], [14.69, -7.572, 16.479], [5.765, -9.138, 15.922], [10.24, -10.769, 16.11], [12.011, -7.209, 16.226], [13.322, -14.09, 15.91], [17.112, -9.932, 16.07], [11.767, -12.532, 17.346], [9.7, -6.541, 17.524], [13.794, -2.754, 17.215], [15.158, -9.726, 17.646], [7.458, -10.897, 17.169], [6.924, -6.83, 17.343], [10.912, -8.852, 17.768], [13.515, -5.419, 17.521], [14.588, -12.177, 17.402], [8.852, -12.911, 17.643], [6.835, -7.188, 19.827], [10.572, -9.989, 19.827], [13.518, -6.254, 19.827], [14.309, -12.791, 19.827], [7.626, -13.724, 19.827], [8.523, -16.358, 19.827], [7.732, -9.821, 19.827], [10.678, -6.086, 19.827], [11.469, -12.622, 19.827], [14.415, -8.887, 19.827], [8.308, -5.32, 21.252], [12.045, -8.121, 21.252], [5.362, -9.055, 21.252], [15.782, -10.923, 21.252], [9.099, -11.857, 21.252], [9.996, -14.49, 21.252], [9.205, -7.953, 21.252], [12.151, -4.218, 21.252], [12.942, -10.755, 21.252], [6.259, -11.689, 21.252], [9.495, -15.125, 23.609], [8.704, -8.588, 23.609], [11.65, -4.853, 23.609], [12.441, -11.39, 23.609], [15.387, -7.655, 23.609], [5.863, -8.42, 23.609], [9.6, -11.222, 23.609], [12.546, -7.486, 23.609], [13.337, -14.023, 23.609], [16.283, -10.288, 23.609], [10.968, -13.258, 25.034], [10.177, -6.721, 25.034], [13.123, -2.986, 25.034], [13.914, -9.522, 25.034], [7.231, -10.456, 25.034], [7.336, -6.553, 25.034], [11.073, -9.354, 25.034], [14.019, -5.619, 25.034], [14.81, -12.155, 25.034], [8.127, -13.089, 25.034]]}, "structure_relaxed_by_DFT": {"cell_angstrom": [[4.528, -9.338, 0.0], [9.629, 4.669, 0.0], [0.0, 0.0, 30.534]], "elements": ["N", "N", "N", "N", "Ta", "Ta", "Ta", "Ta", "Ta", "Ta", "Ta", "Ta", "N", "N", "N", "N", "Ta", "Ta", "Ta", "Ta", "N", "N", "N", "N", "N", "N", "N", "N", "Ta", "Ta", "Ta", "Ta", "Ta", "Ta", "Ta", "Ta", "N", "N", "N", "N", "Ta", "Ta", "Ta", "Ta", "N", "N", "N", "N", "N", "N", "N", "N", "Ta", "Ta", "Ta", "Ta", "Ta", "Ta", "Ta", "Ta", "N", "N", "N", "N", "Ta", "Ta", "Ta", "Ta", "N", "N", "N", "N", "N", "N", "N", "N", "Ta", "Ta", "Ta", "Ta", "Ta", "Ta", "Ta", "Ta", "N", "N", "N", "N", "Ta", "Ta", "Ta", "Ta", "N", "N", "N", "N", "Ga", "Ga", "Ga", "Ga", "Ga", "Ga", "Ga", "Ga", "Ga", "Ga", "Ga", "Ga", "Ga", "Ga", "Ga", "Ga", "Ga", "Ga", "Ga", "Ga", "Ga", "Ga", "Ga", "Ga", "Ga", "Ga", "Ga", "Ga", "Ga", "Ga", "Ga", "Ga", "Ga", "Ga", "Ga", "Ga", "Ga", "Ga", "Ga", "Ga", "Ga", "Ga", "Ga", "Ga", "Ga", "Ga", "Ga", "Ga", "Ga", "Ga", "Ga", "Ga", "Ga", "Ga", "Ga", "Ga", "Ga", "Ga", "Ga", "Ga"], "positions_angstrom": [[2.119, -2.95, 5.5], [5.802, 1.719, 5.5], [4.383, -7.619, 5.5], [8.066, -2.95, 5.5], [6.18, -2.812, 6.058], [9.863, 1.857, 6.058], [3.916, 1.857, 6.058], [12.127, -2.812, 6.058], [3.024, -1.421, 6.386], [6.706, 3.248, 6.386], [5.288, -6.09, 6.386], [8.97, -1.421, 6.386], [4.543, -4.224, 6.328], [8.226, 0.445, 6.328], [2.279, 0.445, 6.328], [10.49, -4.224, 6.328], [2.479, -4.6, 6.712], [6.162, 0.069, 6.712], [0.215, 0.069, 6.712], [8.426, -4.6, 6.712], [4.848, -1.648, 7.314], [8.53, 3.021, 7.314], [7.112, -6.317, 7.314], [10.794, -1.648, 7.314], [6.761, -3.621, 7.854], [10.444, 1.048, 7.854], [4.497, 1.048, 7.854], [12.708, -3.621, 7.854], [4.664, -3.505, 8.384], [8.346, 1.164, 8.384], [6.928, -8.174, 8.384], [10.61, -3.505, 8.384], [1.694, -2.048, 8.793], [9.905, -6.717, 8.793], [3.958, -6.717, 8.793], [7.641, -2.048, 8.793], [0.797, -0.227, 8.791], [9.008, -4.896, 8.791], [3.061, -4.896, 8.791], [6.744, -0.227, 8.791], [4.669, -0.623, 9.193], [8.351, 4.046, 9.193], [6.933, -5.292, 9.193], [10.615, -0.623, 9.193], [3.47, -2.334, 9.752], [7.152, 2.336, 9.752], [5.734, -7.003, 9.752], [9.416, -2.334, 9.752], [5.336, -4.307, 10.283], [9.017, 0.362, 10.287], [3.079, 0.37, 10.274], [11.287, -4.303, 10.277], [3.248, -4.196, 10.842], [6.932, 0.474, 10.852], [0.989, 0.478, 10.832], [9.2, -4.19, 10.83], [6.215, -2.745, 11.243], [9.906, 1.919, 11.242], [8.499, -7.416, 11.243], [12.17, -2.74, 11.238], [5.332, -0.912, 11.239], [9.023, 3.75, 11.227], [7.6, -5.593, 11.219], [11.274, -0.915, 11.242], [3.243, -1.303, 11.629], [11.464, -5.98, 11.633], [5.506, -5.984, 11.645], [9.184, -1.308, 11.666], [2.047, -3.016, 12.195], [5.74, 1.652, 12.211], [4.312, -7.688, 12.193], [7.989, -3.026, 12.185], [1.684, -0.292, 12.698], [9.889, -4.968, 12.697], [3.926, -4.981, 12.721], [7.593, -0.312, 12.765], [5.458, -0.223, 13.296], [9.173, 4.462, 13.267], [7.744, -4.894, 13.252], [11.422, -0.211, 13.303], [4.791, -3.385, 13.674], [8.505, 1.264, 13.724], [2.59, 1.286, 13.662], [10.761, -3.383, 13.648], [3.892, -1.579, 13.619], [7.635, 3.082, 13.584], [6.195, -6.287, 13.627], [9.864, -1.61, 13.65], [1.871, -1.946, 14.074], [5.571, 2.737, 14.107], [4.101, -6.662, 14.107], [7.742, -2.019, 14.097], [6.596, -3.72, 14.494], [10.348, 1.084, 14.52], [4.413, 1.063, 14.543], [12.566, -3.656, 14.518], [10.393, -14.226, 15.992], [8.416, -8.786, 16.378], [11.711, -4.582, 16.082], [12.771, -9.798, 16.284], [14.615, -7.768, 16.442], [5.652, -9.031, 15.743], [10.231, -10.802, 16.135], [11.954, -7.18, 16.184], [13.615, -13.843, 15.701], [17.341, -9.296, 15.779], [12.242, -12.326, 17.267], [9.483, -6.524, 17.277], [13.666, -2.49, 17.046], [15.496, -9.81, 17.523], [7.334, -11.036, 17.0], [6.802, -6.881, 17.173], [10.811, -8.75, 17.724], [13.729, -5.499, 17.385], [15.004, -12.201, 17.442], [9.195, -12.693, 17.798], [6.546, -7.29, 19.63], [10.283, -10.092, 19.63], [13.229, -6.356, 19.63], [14.02, -12.893, 19.63], [7.337, -13.827, 19.63], [8.233, -16.46, 19.63], [7.442, -9.924, 19.63], [10.388, -6.188, 19.63], [11.179, -12.725, 19.63], [14.125, -8.99, 19.63], [8.019, -5.423, 21.055], [11.756, -8.224, 21.055], [5.073, -9.158, 21.055], [15.493, -11.026, 21.055], [8.81, -11.959, 21.055], [9.706, -14.593, 21.055], [8.915, -8.056, 21.055], [11.861, -4.321, 21.055], [12.652, -10.857, 21.055], [5.969, -11.791, 21.055], [9.205, -15.228, 23.412], [8.414, -8.691, 23.412], [11.36, -4.956, 23.412], [12.151, -11.492, 23.412], [15.097, -7.757, 23.412], [5.574, -8.523, 23.412], [9.311, -11.324, 23.412], [12.257, -7.589, 23.412], [13.048, -14.126, 23.412], [15.994, -10.39, 23.412], [10.678, -13.36, 24.837], [9.887, -6.823, 24.837], [12.833, -3.088, 24.837], [13.624, -9.625, 24.837], [6.941, -10.559, 24.837], [7.047, -6.655, 24.837], [10.784, -9.457, 24.837], [13.73, -5.721, 24.837], [14.521, -12.258, 24.837], [7.838, -13.192, 24.837]]}, "notes_on_the_results": {"warnings": ["The first layer's atoms have moved sideways against one another by 0.8 Å in rms, so that layer has turned or rearranged under the rest of the film, and the results are for that structure. In PET-MAD this placing takes 1.71 J/m² to part, against a median of 1.66 for all 16.", "Ga(010) is a costly face of α-Ga (1.32 J/m², against 0.75 for (100) by the same method), so it overstates how strongly gallium can hold."]}, "run_times": ["search of a film's placings with PET-MAD (156 atoms): 175 s on 16 vCPUs (AMD EPYC).", "r²SCAN+rVV10 relaxation of a slab, 6 runs (60 to 156 atoms): 45 to 1,353 s each on 16 vCPUs (AMD EPYC)."]}